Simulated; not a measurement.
{"material": "amorphous Sc₀.₉P₀.₁O₁.₆ on GaN", "family": "amorphous insulators on GaN and silicon carbide", "design": {"channel": "GaN", "host": "Sc", "guest": "P", "share": 0.1, "nitrogen": 0}, "what": "one periodic stack of amorphous Sc₀.₉P₀.₁O₁.₆ and GaN(0001), with two interfaces", "formula": "Ga120Sc38H18N120O76P4", "method": "Quenched from the melt with the learned potential PET-MAD, and partly relaxed in r²SCAN with the channel's inner planes held. The barriers use this stack's line-up, HSE06 edges for the channel, and dielectric-dependent PBE0 edges for the vibrating glass. The channel is two mirrored halves, whose backs are capped with hydrogen and face each other across a gap.", "check_against_measurements": {"summary": "Barriers for holes were compared with 18 photoemission values from three groups, mostly of simple oxides on GaN. A change of insulator within one group's values was 0.63 eV off, against 1.03 eV for predicting no change, but among the metal oxides alone it was hardly better than predicting no change. Barriers for electrons failed the same check (1.6 eV off, no better than no change), and oxynitrides, the interface's own dipole and the other properties are unchecked.", "properties": {"barrier for holes": {"bar": "missed, with an error in a change of 0.63 eV, where 0.5 was allowed and predicting no change gives 1.03", "least_change_taken_as_resolved": "0.65 eV"}}, "failed": {"barrier for electrons": "an error in a change of 1.63 eV, against a bar of 0.50 and 1.60 for predicting no change"}}, "known_limit": "Against 12 measured cases on GaN and SiC, ten of this method's conduction edges were within about 0.8 eV, as often high as low. MgO's was about 3 eV too low, and that of an oxide of Al and Ti 1.5 eV too high. So a change in the barrier for electrons between insulators was no better than predicting none.", "caveats": ["By our own rule, a cell is partly crystallised if its cations' strongest Bragg peak is over half a perfect crystal's. Glassy ones have 0.15 to 0.4 of it, and some lie between.", "The hybrid's gaps of these glasses can miss those of real films by about 2 eV either way. Silica's is 9.9 eV against a measured 8.9 (Afanas'ev and Stesmans, 2000), and MgO's barriers on GaN are 2.3 eV for holes and 0.1 for electrons, against a measured 1.2 and 2.8 (Supardan and colleagues, 2019)."], "quench_ps": 13.8, "partly_crystallised": false, "strongest_bragg_peak_of_the_cations": 0.476, "barriers_ev": {"electrons": 2.22, "holes": 0.982}, "r2scan_gap_at_one_k_point_ev": 1.841, "largest_force_left_ev_angstrom": 0.075, "structure_from_learned_potential": {"lattice_angstrom": [[9.567, 5.524, 0.0], [-9.567, 5.524, 0.0], [0.0, 0.0, 44.358]], "sites_fractional": [["Ga", 0.0029, 0.5021, 0.6341], ["Ga", 0.174, 0.8344, 0.6333], ["Ga", 0.0079, 0.005, 0.6329], ["Ga", 0.1707, 0.3302, 0.6329], ["Ga", 0.3327, 0.6619, 0.6319], ["Ga", 0.3435, 0.1663, 0.6343], ["Ga", 0.5076, 0.5055, 0.6324], ["Ga", 0.6684, 0.8331, 0.6308], ["Ga", 0.5028, 0.9974, 0.6322], ["Ga", 0.6715, 0.3375, 0.6326], ["Ga", 0.8356, 0.6671, 0.6312], ["Ga", 0.8361, 0.1705, 0.6257], ["N", 0.1676, 0.6655, 0.618], ["N", 0.339, 0.0003, 0.6173], ["N", 0.1751, 0.1672, 0.6184], ["N", 0.3361, 0.4958, 0.6187], ["N", 0.5015, 0.8299, 0.6175], ["N", 0.5041, 0.3375, 0.6189], ["N", 0.6703, 0.6683, 0.6165], ["N", 0.8384, 0.0028, 0.6188], ["N", 0.6688, 0.1678, 0.6174], ["N", 0.8368, 0.5024, 0.6176], ["N", 0.0041, 0.836, 0.6196], ["N", 0.0063, 0.3345, 0.6183], ["Ga", 0.1665, 0.6668, 0.5742], ["Ga", 0.3337, 0.0002, 0.574], ["Ga", 0.1687, 0.167, 0.5744], ["Ga", 0.334, 0.4995, 0.5742], ["Ga", 0.4996, 0.8328, 0.5737], ["Ga", 0.4999, 0.3336, 0.5745], ["Ga", 0.6668, 0.666, 0.5732], ["Ga", 0.8343, 0.9992, 0.5733], ["Ga", 0.6651, 0.1667, 0.5731], ["Ga", 0.8338, 0.5002, 0.574], ["Ga", 0.0011, 0.8336, 0.5745], ["Ga", 0.0026, 0.3356, 0.5735], ["N", 0.0, 0.5, 0.5595], ["N", 0.1667, 0.8333, 0.5595], ["N", 0.0, 0.0, 0.5595], ["N", 0.1667, 0.3333, 0.5595], ["N", 0.3333, 0.6667, 0.5595], ["N", 0.3333, 0.1667, 0.5595], ["N", 0.5, 0.5, 0.5595], ["N", 0.6667, 0.8333, 0.5595], ["N", 0.5, 0.0, 0.5595], ["N", 0.6667, 0.3333, 0.5595], ["N", 0.8333, 0.6667, 0.5595], ["N", 0.8333, 0.1667, 0.5595], ["Ga", 0.0, 0.5, 0.5154], ["Ga", 0.1667, 0.8333, 0.5154], ["Ga", 0.0, 0.0, 0.5154], ["Ga", 0.1667, 0.3333, 0.5154], ["Ga", 0.3333, 0.6667, 0.5154], ["Ga", 0.3333, 0.1667, 0.5154], ["Ga", 0.5, 0.5, 0.5154], ["Ga", 0.6667, 0.8333, 0.5154], ["Ga", 0.5, 0.0, 0.5154], ["Ga", 0.6667, 0.3333, 0.5154], ["Ga", 0.8333, 0.6667, 0.5154], ["Ga", 0.8333, 0.1667, 0.5154], ["N", 0.1667, 0.6667, 0.501], ["N", 0.3333, 1.0, 0.501], ["N", 0.1667, 0.1667, 0.501], ["N", 0.3333, 0.5, 0.501], ["N", 0.5, 0.8333, 0.501], ["N", 0.5, 0.3333, 0.501], ["N", 0.6667, 0.6667, 0.501], ["N", 0.8333, 1.0, 0.501], ["N", 0.6667, 0.1667, 0.501], ["N", 0.8333, 0.5, 0.501], ["N", 0.0, 0.8333, 0.501], ["N", 1.0, 0.3333, 0.501], ["Ga", 0.1667, 0.6667, 0.4569], ["Ga", 0.3333, 1.0, 0.4569], ["Ga", 0.1667, 0.1667, 0.4569], ["Ga", 0.3333, 0.5, 0.4569], ["Ga", 0.5, 0.8333, 0.4569], ["Ga", 0.5, 0.3333, 0.4569], ["Ga", 0.6667, 0.6667, 0.4569], ["Ga", 0.8333, 1.0, 0.4569], ["Ga", 0.6667, 0.1667, 0.4569], ["Ga", 0.8333, 0.5, 0.4569], ["Ga", 0.0, 0.8333, 0.4569], ["Ga", 1.0, 0.3333, 0.4569], ["N", 0.0, 0.5, 0.4424], ["N", 0.1667, 0.8333, 0.4424], ["N", 0.0, 0.0, 0.4424], ["N", 0.1667, 0.3333, 0.4424], ["N", 0.3333, 0.6667, 0.4424], ["N", 0.3333, 0.1667, 0.4424], ["N", 0.5, 0.5, 0.4424], ["N", 0.6667, 0.8333, 0.4424], ["N", 0.5, 0.0, 0.4424], ["N", 0.6667, 0.3333, 0.4424], ["N", 0.8333, 0.6667, 0.4424], ["N", 0.8333, 0.1667, 0.4424], ["Ga", 0.0, 0.5, 0.3983], ["Ga", 0.1667, 0.8333, 0.3983], ["Ga", 0.0, 0.0, 0.3983], ["Ga", 0.1667, 0.3333, 0.3983], ["Ga", 0.3333, 0.6667, 0.3983], ["Ga", 0.3333, 0.1667, 0.3983], ["Ga", 0.5, 0.5, 0.3983], ["Ga", 0.6667, 0.8333, 0.3983], ["Ga", 0.5, 0.0, 0.3983], ["Ga", 0.6667, 0.3333, 0.3983], ["Ga", 0.8333, 0.6667, 0.3983], ["Ga", 0.8333, 0.1667, 0.3983], ["N", 0.1667, 0.6667, 0.3839], ["N", 0.3333, 1.0, 0.3839], ["N", 0.1667, 0.1667, 0.3839], ["N", 0.3333, 0.5, 0.3839], ["N", 0.5, 0.8333, 0.3839], ["N", 0.5, 0.3333, 0.3839], ["N", 0.6667, 0.6667, 0.3839], ["N", 0.8333, 1.0, 0.3839], ["N", 0.6667, 0.1667, 0.3839], ["N", 0.8333, 0.5, 0.3839], ["N", 0.0, 0.8333, 0.3839], ["N", 1.0, 0.3333, 0.3839], ["H", 0.3333, 1.0, 0.3609], ["H", 0.1667, 0.1667, 0.3609], ["H", 0.3333, 0.5, 0.3609], ["H", 0.5, 0.8333, 0.3609], ["H", 0.6667, 0.6667, 0.3609], ["H", 0.6667, 0.1667, 0.3609], ["H", 0.8333, 0.5, 0.3609], ["H", 0.0, 0.8333, 0.3609], ["H", 1.0, 0.3333, 0.3609], ["Ga", 0.9993, 0.5013, 0.0003], ["Ga", 0.1644, 0.8342, 0.001], ["Ga", 0.9969, 0.0015, 0.0], ["Ga", 0.165, 0.3347, 0.9989], ["Ga", 0.3326, 0.6677, 0.9999], ["Ga", 0.3311, 0.1662, 0.0003], ["Ga", 0.4978, 0.5004, 0.0001], ["Ga", 0.6656, 0.8351, 0.9996], ["Ga", 0.5008, 0.0013, 0.9982], ["Ga", 0.6661, 0.3349, 0.0008], ["Ga", 0.8319, 0.6678, 0.0005], ["Ga", 0.8315, 0.1677, 0.9987], ["N", 0.1656, 0.6672, 0.0147], ["N", 0.3333, 0.0006, 0.0139], ["N", 0.1641, 0.1679, 0.014], ["N", 0.331, 0.4993, 0.0141], ["N", 0.4991, 0.8338, 0.0139], ["N", 0.4979, 0.334, 0.0146], ["N", 0.6646, 0.6669, 0.0142], ["N", 0.8315, 0.0019, 0.0143], ["N", 0.667, 0.1684, 0.014], ["N", 0.8337, 0.5025, 0.0147], ["N", 0.9971, 0.8354, 0.0147], ["N", 0.9991, 0.3339, 0.0138], ["Ga", 0.1667, 0.6665, 0.0586], ["Ga", 0.334, 0.0002, 0.0582], ["Ga", 0.1663, 0.167, 0.0583], ["Ga", 0.3329, 0.4997, 0.0583], ["Ga", 0.5, 0.8336, 0.0581], ["Ga", 0.4998, 0.3336, 0.0585], ["Ga", 0.6664, 0.6668, 0.0584], ["Ga", 0.8331, 0.0004, 0.0583], ["Ga", 0.6669, 0.1666, 0.0581], ["Ga", 0.8336, 0.5004, 0.0587], ["Ga", 0.9996, 0.8337, 0.0586], ["Ga", 0.9999, 0.3331, 0.0581], ["N", 0.0, 0.5, 0.073], ["N", 0.1667, 0.8333, 0.073], ["N", 0.0, 0.0, 0.073], ["N", 0.1667, 0.3333, 0.073], ["N", 0.3333, 0.6667, 0.073], ["N", 0.3333, 0.1667, 0.073], ["N", 0.5, 0.5, 0.073], ["N", 0.6667, 0.8333, 0.073], ["N", 0.5, 0.0, 0.073], ["N", 0.6667, 0.3333, 0.073], ["N", 0.8333, 0.6667, 0.073], ["N", 0.8333, 0.1667, 0.073], ["Ga", 0.0, 0.5, 0.1171], ["Ga", 0.1667, 0.8333, 0.1171], ["Ga", 0.0, 0.0, 0.1171], ["Ga", 0.1667, 0.3333, 0.1171], ["Ga", 0.3333, 0.6667, 0.1171], ["Ga", 0.3333, 0.1667, 0.1171], ["Ga", 0.5, 0.5, 0.1171], ["Ga", 0.6667, 0.8333, 0.1171], ["Ga", 0.5, 0.0, 0.1171], ["Ga", 0.6667, 0.3333, 0.1171], ["Ga", 0.8333, 0.6667, 0.1171], ["Ga", 0.8333, 0.1667, 0.1171], ["N", 0.1667, 0.6667, 0.1315], ["N", 0.3333, 1.0, 0.1315], ["N", 0.1667, 0.1667, 0.1315], ["N", 0.3333, 0.5, 0.1315], ["N", 0.5, 0.8333, 0.1315], ["N", 0.5, 0.3333, 0.1315], ["N", 0.6667, 0.6667, 0.1315], ["N", 0.8333, 1.0, 0.1315], ["N", 0.6667, 0.1667, 0.1315], ["N", 0.8333, 0.5, 0.1315], ["N", 0.0, 0.8333, 0.1315], ["N", 1.0, 0.3333, 0.1315], ["Ga", 0.1667, 0.6667, 0.1756], ["Ga", 0.3333, 1.0, 0.1756], ["Ga", 0.1667, 0.1667, 0.1756], ["Ga", 0.3333, 0.5, 0.1756], ["Ga", 0.5, 0.8333, 0.1756], ["Ga", 0.5, 0.3333, 0.1756], ["Ga", 0.6667, 0.6667, 0.1756], ["Ga", 0.8333, 1.0, 0.1756], ["Ga", 0.6667, 0.1667, 0.1756], ["Ga", 0.8333, 0.5, 0.1756], ["Ga", 0.0, 0.8333, 0.1756], ["Ga", 1.0, 0.3333, 0.1756], ["N", 0.0, 0.5, 0.1901], ["N", 0.1667, 0.8333, 0.1901], ["N", 0.0, 0.0, 0.1901], ["N", 0.1667, 0.3333, 0.1901], ["N", 0.3333, 0.6667, 0.1901], ["N", 0.3333, 0.1667, 0.1901], ["N", 0.5, 0.5, 0.1901], ["N", 0.6667, 0.8333, 0.1901], ["N", 0.5, 0.0, 0.1901], ["N", 0.6667, 0.3333, 0.1901], ["N", 0.8333, 0.6667, 0.1901], ["N", 0.8333, 0.1667, 0.1901], ["Ga", 0.0, 0.5, 0.2342], ["Ga", 0.1667, 0.8333, 0.2342], ["Ga", 0.0, 0.0, 0.2342], ["Ga", 0.1667, 0.3333, 0.2342], ["Ga", 0.3333, 0.6667, 0.2342], ["Ga", 0.3333, 0.1667, 0.2342], ["Ga", 0.5, 0.5, 0.2342], ["Ga", 0.6667, 0.8333, 0.2342], ["Ga", 0.5, 0.0, 0.2342], ["Ga", 0.6667, 0.3333, 0.2342], ["Ga", 0.8333, 0.6667, 0.2342], ["Ga", 0.8333, 0.1667, 0.2342], ["N", 0.1667, 0.6667, 0.2486], ["N", 0.3333, 1.0, 0.2486], ["N", 0.1667, 0.1667, 0.2486], ["N", 0.3333, 0.5, 0.2486], ["N", 0.5, 0.8333, 0.2486], ["N", 0.5, 0.3333, 0.2486], ["N", 0.6667, 0.6667, 0.2486], ["N", 0.8333, 1.0, 0.2486], ["N", 0.6667, 0.1667, 0.2486], ["N", 0.8333, 0.5, 0.2486], ["N", 0.0, 0.8333, 0.2486], ["N", 1.0, 0.3333, 0.2486], ["H", 0.3333, 1.0, 0.2716], ["H", 0.1667, 0.1667, 0.2716], ["H", 0.3333, 0.5, 0.2716], ["H", 0.5, 0.8333, 0.2716], ["H", 0.6667, 0.6667, 0.2716], ["H", 0.6667, 0.1667, 0.2716], ["H", 0.8333, 0.5, 0.2716], ["H", 0.0, 0.8333, 0.2716], ["H", 1.0, 0.3333, 0.2716], ["O", 0.9953, 0.6729, 0.9063], ["Sc", 0.8275, 0.4988, 0.935], ["O", 0.4836, 0.6549, 0.7825], ["O", 0.3783, 0.9839, 0.7204], ["O", 0.4327, 0.413, 0.7345], ["O", 0.9423, 0.614, 0.7321], ["Sc", 0.053, 0.7662, 0.8158], ["O", 0.6855, 0.8384, 0.958], ["O", 0.2745, 0.1451, 0.7738], ["O", 0.989, 0.1525, 0.9051], ["O", 0.3265, 0.6423, 0.6726], ["O", 0.5168, 0.3557, 0.8404], ["Sc", 0.3218, 0.1485, 0.8187], ["Sc", 0.6564, 0.6718, 0.9336], ["Sc", 0.1681, 0.1686, 0.9334], ["O", 0.8332, 0.8309, 0.9065], ["O", 0.6753, 0.9989, 0.8963], ["O", 0.9493, 0.3469, 0.8399], ["P", 0.5445, 0.3775, 0.7432], ["Sc", 0.985, 0.4763, 0.8028], ["O", 0.4948, 0.1354, 0.7979], ["Sc", 0.6624, 0.3087, 0.8077], ["O", 0.11, 0.6507, 0.8417], ["Sc", 0.0211, 0.0288, 0.8723], ["O", 0.4534, 0.7293, 0.7254], ["O", 0.8472, 0.3577, 0.9037], ["Sc", 0.6241, 0.7967, 0.7537], ["Sc", 0.2749, 0.5983, 0.8409], ["P", 0.6883, 0.6884, 0.6861], ["O", 0.2168, 0.9355, 0.8049], ["Sc", 0.853, 0.1836, 0.7538], ["O", 0.1224, 0.8642, 0.7409], ["Sc", 0.0951, 0.28, 0.824], ["O", 0.8192, 0.3173, 0.7822], ["O", 0.1983, 0.6898, 0.725], ["O", 0.4049, 0.794, 0.8529], ["O", 0.8203, 0.5151, 0.8566], ["O", 0.504, 0.6621, 0.9066], ["O", 0.0126, 0.8468, 0.8538], ["Sc", 0.9861, 0.5017, 0.8741], ["O", 0.8027, 0.6603, 0.6733], ["O", 0.8484, 0.1691, 0.9568], ["O", 0.6824, 0.4678, 0.7263], ["O", 0.4536, 0.5791, 0.8471], ["P", 0.0789, 0.1742, 0.6957], ["O", 0.5943, 0.4324, 0.7769], ["O", 0.1691, 0.3102, 0.6757], ["O", 0.9529, 0.1695, 0.7094], ["O", 0.6544, 0.9661, 0.8337], ["O", 0.8761, 0.5895, 0.7974], ["Sc", 0.3041, 0.6511, 0.7664], ["Sc", 0.5032, 0.5209, 0.8092], ["O", 0.2007, 0.8482, 0.6739], ["Sc", 0.3479, 0.3723, 0.8648], ["O", 0.3681, 0.1507, 0.6746], ["O", 0.5181, 0.009, 0.958], ["Sc", 0.3563, 0.5318, 0.7069], ["Sc", 0.5714, 0.7857, 0.8684], ["Sc", 0.4648, 0.9585, 0.824], ["O", 0.3122, 0.8519, 0.9085], ["O", 0.2322, 0.4646, 0.7405], ["Sc", 0.8309, 0.4245, 0.7026], ["Sc", 0.7823, 0.9176, 0.8122], ["O", 0.9243, 0.081, 0.8386], ["Sc", 0.7887, 0.1412, 0.8596], ["Sc", 0.8119, 0.0024, 0.9313], ["O", 0.1379, 0.8157, 0.96], ["Sc", 0.7922, 0.6213, 0.7617], ["Sc", 0.3317, 0.5178, 0.9302], ["O", 0.6685, 0.323, 0.6731], ["Sc", 0.8248, 0.6883, 0.8725], ["Sc", 0.3641, 0.8172, 0.6964], ["O", 0.1119, 0.6736, 0.775], ["O", 0.1927, 0.1714, 0.8497], ["Sc", 0.9998, 0.8379, 0.935], ["O", 0.5243, 0.9856, 0.6726], ["O", 0.7366, 0.9907, 0.7693], ["O", 0.8296, 0.669, 0.9577], ["O", 0.3116, 0.3549, 0.8059], ["O", 0.7001, 0.8212, 0.6716], ["O", 0.1616, 0.336, 0.9556], ["Sc", 0.3451, 0.0088, 0.766], ["O", 0.1946, 0.4105, 0.8594], ["O", 0.3347, 0.3399, 0.9094], ["Sc", 0.2244, 0.2891, 0.7619], ["O", 0.0434, 0.0421, 0.675], ["O", 0.6665, 0.2133, 0.8464], ["O", 0.3628, 0.0289, 0.8531], ["O", 0.3987, 0.8589, 0.7825], ["O", 0.9742, 0.4734, 0.6733], ["O", 0.5415, 0.5602, 0.6759], ["Sc", 0.1792, 0.6873, 0.9346], ["Sc", 0.6445, 0.3441, 0.8748], ["O", 0.7285, 0.766, 0.8458], ["O", 0.0314, 0.228, 0.779], ["O", 0.9906, 0.4954, 0.9578], ["O", 0.5214, 0.2057, 0.9061], ["O", 0.139, 0.999, 0.905], ["O", 0.7026, 0.7115, 0.72], ["O", 0.7677, 0.7687, 0.78], ["O", 0.7495, 0.2314, 0.7202], ["O", 0.6738, 0.5112, 0.9067], ["O", 0.9992, 0.0043, 0.9572], ["P", 0.0934, 0.7133, 0.7424], ["O", 0.3143, 0.6516, 0.9585], ["Sc", 0.5058, 0.0182, 0.9164], ["Sc", 0.4947, 0.3267, 0.936], ["Sc", 0.9921, 0.3341, 0.9315], ["O", 0.1485, 0.5158, 0.9088], ["O", 0.1758, 0.1654, 0.7192], ["O", 0.5005, 0.2256, 0.7393], ["Sc", 0.2133, 0.8929, 0.877], ["Sc", 0.5566, 0.1515, 0.6998], ["O", 0.1844, 0.511, 0.8015], ["Sc", 0.2219, 0.0048, 0.7005], ["O", 0.3265, 0.1824, 0.9588], ["O", 0.4937, 0.507, 0.9573], ["O", 0.6663, 0.3606, 0.9597]]}, "structure_after_r2scan": {"lattice_angstrom": [[9.567, 5.524, 0.0], [-9.567, 5.524, 0.0], [0.0, 0.0, 44.358]], "sites_fractional": [["Ga", 0.0001, 0.4997, 0.6346], ["Ga", 0.1709, 0.8326, 0.6334], ["Ga", 0.0053, 0.003, 0.6328], ["Ga", 0.1683, 0.3285, 0.6331], ["Ga", 0.3302, 0.6602, 0.6323], ["Ga", 0.3401, 0.1637, 0.6347], ["Ga", 0.5046, 0.503, 0.6327], ["Ga", 0.6665, 0.831, 0.6313], ["Ga", 0.4999, 0.9948, 0.6326], ["Ga", 0.668, 0.3346, 0.6327], ["Ga", 0.8327, 0.6649, 0.6317], ["Ga", 0.8345, 0.1692, 0.6265], ["N", 0.165, 0.6636, 0.6181], ["N", 0.3367, 0.9985, 0.6174], ["N", 0.1724, 0.1656, 0.6184], ["N", 0.3339, 0.4943, 0.6188], ["N", 0.4999, 0.8281, 0.6178], ["N", 0.5007, 0.3351, 0.6188], ["N", 0.6679, 0.6663, 0.6167], ["N", 0.8359, 0.0009, 0.6189], ["N", 0.6665, 0.1653, 0.6177], ["N", 0.8341, 0.5004, 0.6179], ["N", 0.0009, 0.834, 0.6195], ["N", 0.0046, 0.333, 0.6183], ["Ga", 0.1662, 0.6665, 0.5745], ["Ga", 0.3335, 1.0, 0.5742], ["Ga", 0.1686, 0.167, 0.5745], ["Ga", 0.3338, 0.4993, 0.5744], ["Ga", 0.4994, 0.8326, 0.5741], ["Ga", 0.4994, 0.3334, 0.5747], ["Ga", 0.6665, 0.6658, 0.5734], ["Ga", 0.8339, 0.999, 0.5735], ["Ga", 0.6649, 0.1664, 0.5734], ["Ga", 0.8336, 0.5001, 0.5743], ["Ga", 0.0006, 0.8332, 0.5747], ["Ga", 0.0024, 0.3354, 0.5737], ["N", 0.0, 0.5, 0.5595], ["N", 0.1667, 0.8333, 0.5595], ["N", 0.0, 0.0, 0.5595], ["N", 0.1667, 0.3333, 0.5595], ["N", 0.3333, 0.6667, 0.5595], ["N", 0.3333, 0.1667, 0.5595], ["N", 0.5, 0.5, 0.5595], ["N", 0.6667, 0.8333, 0.5595], ["N", 0.5, 0.0, 0.5595], ["N", 0.6667, 0.3333, 0.5595], ["N", 0.8333, 0.6667, 0.5595], ["N", 0.8333, 0.1667, 0.5595], ["Ga", 0.0, 0.5, 0.5154], ["Ga", 0.1667, 0.8333, 0.5154], ["Ga", 0.0, 0.0, 0.5154], ["Ga", 0.1667, 0.3333, 0.5154], ["Ga", 0.3333, 0.6667, 0.5154], ["Ga", 0.3333, 0.1667, 0.5154], ["Ga", 0.5, 0.5, 0.5154], ["Ga", 0.6667, 0.8333, 0.5154], ["Ga", 0.5, 0.0, 0.5154], ["Ga", 0.6667, 0.3333, 0.5154], ["Ga", 0.8333, 0.6667, 0.5154], ["Ga", 0.8333, 0.1667, 0.5154], ["N", 0.1667, 0.6667, 0.501], ["N", 0.3333, 1.0, 0.501], ["N", 0.1667, 0.1667, 0.501], ["N", 0.3333, 0.5, 0.501], ["N", 0.5, 0.8333, 0.501], ["N", 0.5, 0.3333, 0.501], ["N", 0.6667, 0.6667, 0.501], ["N", 0.8333, 1.0, 0.501], ["N", 0.6667, 0.1667, 0.501], ["N", 0.8333, 0.5, 0.501], ["N", 0.0, 0.8333, 0.501], ["N", 1.0, 0.3333, 0.501], ["Ga", 0.1667, 0.6667, 0.4569], ["Ga", 0.3333, 1.0, 0.4569], ["Ga", 0.1667, 0.1667, 0.4569], ["Ga", 0.3333, 0.5, 0.4569], ["Ga", 0.5, 0.8333, 0.4569], ["Ga", 0.5, 0.3333, 0.4569], ["Ga", 0.6667, 0.6667, 0.4569], ["Ga", 0.8333, 1.0, 0.4569], ["Ga", 0.6667, 0.1667, 0.4569], ["Ga", 0.8333, 0.5, 0.4569], ["Ga", 0.0, 0.8333, 0.4569], ["Ga", 1.0, 0.3333, 0.4569], ["N", 0.0, 0.5, 0.4424], ["N", 0.1667, 0.8333, 0.4424], ["N", 0.0, 0.0, 0.4424], ["N", 0.1667, 0.3333, 0.4424], ["N", 0.3333, 0.6667, 0.4424], ["N", 0.3333, 0.1667, 0.4424], ["N", 0.5, 0.5, 0.4424], ["N", 0.6667, 0.8333, 0.4424], ["N", 0.5, 0.0, 0.4424], ["N", 0.6667, 0.3333, 0.4424], ["N", 0.8333, 0.6667, 0.4424], ["N", 0.8333, 0.1667, 0.4424], ["Ga", 0.0, 0.5, 0.3983], ["Ga", 0.1667, 0.8333, 0.3983], ["Ga", 0.0, 0.0, 0.3983], ["Ga", 0.1667, 0.3333, 0.3983], ["Ga", 0.3333, 0.6667, 0.3983], ["Ga", 0.3333, 0.1667, 0.3983], ["Ga", 0.5, 0.5, 0.3983], ["Ga", 0.6667, 0.8333, 0.3983], ["Ga", 0.5, 0.0, 0.3983], ["Ga", 0.6667, 0.3333, 0.3983], ["Ga", 0.8333, 0.6667, 0.3983], ["Ga", 0.8333, 0.1667, 0.3983], ["N", 0.1667, 0.6667, 0.3839], ["N", 0.3333, 1.0, 0.3839], ["N", 0.1667, 0.1667, 0.3839], ["N", 0.3333, 0.5, 0.3839], ["N", 0.5, 0.8333, 0.3839], ["N", 0.5, 0.3333, 0.3839], ["N", 0.6667, 0.6667, 0.3839], ["N", 0.8333, 1.0, 0.3839], ["N", 0.6667, 0.1667, 0.3839], ["N", 0.8333, 0.5, 0.3839], ["N", 0.0, 0.8333, 0.3839], ["N", 1.0, 0.3333, 0.3839], ["H", 0.3333, 1.0, 0.3609], ["H", 0.1667, 0.1667, 0.3609], ["H", 0.3333, 0.5, 0.3609], ["H", 0.5, 0.8333, 0.3609], ["H", 0.6667, 0.6667, 0.3609], ["H", 0.6667, 0.1667, 0.3609], ["H", 0.8333, 0.5, 0.3609], ["H", 0.0, 0.8333, 0.3609], ["H", 1.0, 0.3333, 0.3609], ["Ga", 0.9989, 0.5012, 0.0006], ["Ga", 0.1644, 0.8343, 0.0016], ["Ga", 0.9976, 0.0023, 0.0001], ["Ga", 0.1653, 0.3349, 0.9989], ["Ga", 0.3325, 0.6681, 0.0004], ["Ga", 0.3314, 0.1671, 0.0], ["Ga", 0.4977, 0.5007, 0.0002], ["Ga", 0.6662, 0.8359, 1.0], ["Ga", 0.5009, 0.0023, 0.998], ["Ga", 0.6661, 0.3357, 0.0006], ["Ga", 0.832, 0.668, 0.0006], ["Ga", 0.8318, 0.1678, 0.999], ["N", 0.1654, 0.6671, 0.015], ["N", 0.3337, 0.0016, 0.0139], ["N", 0.1649, 0.1687, 0.0141], ["N", 0.3312, 0.4997, 0.0143], ["N", 0.4995, 0.835, 0.014], ["N", 0.498, 0.3344, 0.0146], ["N", 0.6647, 0.6673, 0.0143], ["N", 0.8322, 0.0025, 0.0145], ["N", 0.6672, 0.1693, 0.014], ["N", 0.8336, 0.5027, 0.0149], ["N", 0.997, 0.8358, 0.0149], ["N", 0.9995, 0.3343, 0.014], ["Ga", 0.1665, 0.6664, 0.0586], ["Ga", 0.3342, 0.0006, 0.0581], ["Ga", 0.1665, 0.1672, 0.0581], ["Ga", 0.3328, 0.4996, 0.0582], ["Ga", 0.5, 0.8339, 0.058], ["Ga", 0.4997, 0.3335, 0.0584], ["Ga", 0.6664, 0.6668, 0.0583], ["Ga", 0.8333, 0.0005, 0.0583], ["Ga", 0.6668, 0.1668, 0.0579], ["Ga", 0.8335, 0.5004, 0.0586], ["Ga", 0.9993, 0.8338, 0.0586], ["Ga", 1.0, 0.3331, 0.058], ["N", 0.0, 0.5, 0.073], ["N", 0.1667, 0.8333, 0.073], ["N", 0.0, 0.0, 0.073], ["N", 0.1667, 0.3333, 0.073], ["N", 0.3333, 0.6667, 0.073], ["N", 0.3333, 0.1667, 0.073], ["N", 0.5, 0.5, 0.073], ["N", 0.6667, 0.8333, 0.073], ["N", 0.5, 0.0, 0.073], ["N", 0.6667, 0.3333, 0.073], ["N", 0.8333, 0.6667, 0.073], ["N", 0.8333, 0.1667, 0.073], ["Ga", 0.0, 0.5, 0.1171], ["Ga", 0.1667, 0.8333, 0.1171], ["Ga", 0.0, 0.0, 0.1171], ["Ga", 0.1667, 0.3333, 0.1171], ["Ga", 0.3333, 0.6667, 0.1171], ["Ga", 0.3333, 0.1667, 0.1171], ["Ga", 0.5, 0.5, 0.1171], ["Ga", 0.6667, 0.8333, 0.1171], ["Ga", 0.5, 0.0, 0.1171], ["Ga", 0.6667, 0.3333, 0.1171], ["Ga", 0.8333, 0.6667, 0.1171], ["Ga", 0.8333, 0.1667, 0.1171], ["N", 0.1667, 0.6667, 0.1315], ["N", 0.3333, 1.0, 0.1315], ["N", 0.1667, 0.1667, 0.1315], ["N", 0.3333, 0.5, 0.1315], ["N", 0.5, 0.8333, 0.1315], ["N", 0.5, 0.3333, 0.1315], ["N", 0.6667, 0.6667, 0.1315], ["N", 0.8333, 1.0, 0.1315], ["N", 0.6667, 0.1667, 0.1315], ["N", 0.8333, 0.5, 0.1315], ["N", 0.0, 0.8333, 0.1315], ["N", 1.0, 0.3333, 0.1315], ["Ga", 0.1667, 0.6667, 0.1756], ["Ga", 0.3333, 1.0, 0.1756], ["Ga", 0.1667, 0.1667, 0.1756], ["Ga", 0.3333, 0.5, 0.1756], ["Ga", 0.5, 0.8333, 0.1756], ["Ga", 0.5, 0.3333, 0.1756], ["Ga", 0.6667, 0.6667, 0.1756], ["Ga", 0.8333, 1.0, 0.1756], ["Ga", 0.6667, 0.1667, 0.1756], ["Ga", 0.8333, 0.5, 0.1756], ["Ga", 0.0, 0.8333, 0.1756], ["Ga", 1.0, 0.3333, 0.1756], ["N", 0.0, 0.5, 0.1901], ["N", 0.1667, 0.8333, 0.1901], ["N", 0.0, 0.0, 0.1901], ["N", 0.1667, 0.3333, 0.1901], ["N", 0.3333, 0.6667, 0.1901], ["N", 0.3333, 0.1667, 0.1901], ["N", 0.5, 0.5, 0.1901], ["N", 0.6667, 0.8333, 0.1901], ["N", 0.5, 0.0, 0.1901], ["N", 0.6667, 0.3333, 0.1901], ["N", 0.8333, 0.6667, 0.1901], ["N", 0.8333, 0.1667, 0.1901], ["Ga", 0.0, 0.5, 0.2342], ["Ga", 0.1667, 0.8333, 0.2342], ["Ga", 0.0, 0.0, 0.2342], ["Ga", 0.1667, 0.3333, 0.2342], ["Ga", 0.3333, 0.6667, 0.2342], ["Ga", 0.3333, 0.1667, 0.2342], ["Ga", 0.5, 0.5, 0.2342], ["Ga", 0.6667, 0.8333, 0.2342], ["Ga", 0.5, 0.0, 0.2342], ["Ga", 0.6667, 0.3333, 0.2342], ["Ga", 0.8333, 0.6667, 0.2342], ["Ga", 0.8333, 0.1667, 0.2342], ["N", 0.1667, 0.6667, 0.2486], ["N", 0.3333, 1.0, 0.2486], ["N", 0.1667, 0.1667, 0.2486], ["N", 0.3333, 0.5, 0.2486], ["N", 0.5, 0.8333, 0.2486], ["N", 0.5, 0.3333, 0.2486], ["N", 0.6667, 0.6667, 0.2486], ["N", 0.8333, 1.0, 0.2486], ["N", 0.6667, 0.1667, 0.2486], ["N", 0.8333, 0.5, 0.2486], ["N", 0.0, 0.8333, 0.2486], ["N", 1.0, 0.3333, 0.2486], ["H", 0.3333, 1.0, 0.2716], ["H", 0.1667, 0.1667, 0.2716], ["H", 0.3333, 0.5, 0.2716], ["H", 0.5, 0.8333, 0.2716], ["H", 0.6667, 0.6667, 0.2716], ["H", 0.6667, 0.1667, 0.2716], ["H", 0.8333, 0.5, 0.2716], ["H", 0.0, 0.8333, 0.2716], ["H", 1.0, 0.3333, 0.2716], ["O", 0.9967, 0.6762, 0.9079], ["Sc", 0.8295, 0.4992, 0.9345], ["O", 0.46, 0.6502, 0.7839], ["O", 0.3597, 0.9734, 0.7213], ["O", 0.4176, 0.4107, 0.735], ["O", 0.9235, 0.598, 0.7313], ["Sc", 0.0349, 0.7382, 0.8177], ["O", 0.6872, 0.8398, 0.9588], ["O", 0.2468, 0.1374, 0.7748], ["O", 0.9893, 0.1511, 0.906], ["O", 0.3167, 0.6385, 0.6727], ["O", 0.5158, 0.3633, 0.841], ["Sc", 0.2949, 0.1304, 0.8194], ["Sc", 0.6568, 0.6723, 0.9344], ["Sc", 0.1686, 0.1678, 0.9325], ["O", 0.8328, 0.8321, 0.9079], ["O", 0.6743, 0.9988, 0.8959], ["O", 0.9375, 0.3407, 0.8377], ["P", 0.5233, 0.3658, 0.7428], ["Sc", 0.9618, 0.4278, 0.7955], ["O", 0.4661, 0.1257, 0.7982], ["Sc", 0.6427, 0.2994, 0.8067], ["O", 0.1267, 0.6735, 0.8482], ["Sc", 0.0159, 0.0226, 0.8728], ["O", 0.4398, 0.7233, 0.7264], ["O", 0.8515, 0.359, 0.9035], ["Sc", 0.6092, 0.7752, 0.7545], ["Sc", 0.2805, 0.6107, 0.8385], ["P", 0.68, 0.6817, 0.6862], ["O", 0.1722, 0.9189, 0.8037], ["Sc", 0.8302, 0.1618, 0.7521], ["O", 0.0969, 0.8528, 0.7389], ["Sc", 0.0906, 0.2814, 0.8258], ["O", 0.777, 0.2721, 0.7806], ["O", 0.1825, 0.6841, 0.7249], ["O", 0.4092, 0.8015, 0.8544], ["O", 0.8293, 0.521, 0.8582], ["O", 0.5044, 0.6632, 0.9074], ["O", 0.0038, 0.8392, 0.8544], ["Sc", 0.9927, 0.4943, 0.8728], ["O", 0.7958, 0.6552, 0.6737], ["O", 0.8488, 0.1675, 0.9575], ["O", 0.6637, 0.4512, 0.7266], ["O", 0.4517, 0.5823, 0.8469], ["P", 0.0693, 0.1703, 0.6953], ["O", 0.5714, 0.4155, 0.7766], ["O", 0.1629, 0.3071, 0.6759], ["O", 0.9407, 0.1647, 0.7078], ["O", 0.6519, 0.9641, 0.8323], ["O", 0.8472, 0.5362, 0.7975], ["Sc", 0.2877, 0.6503, 0.7663], ["Sc", 0.5001, 0.5241, 0.8086], ["O", 0.1877, 0.8423, 0.674], ["Sc", 0.3446, 0.3783, 0.8643], ["O", 0.3558, 0.1452, 0.675], ["O", 0.5174, 0.0124, 0.9577], ["Sc", 0.342, 0.5249, 0.7069], ["Sc", 0.5698, 0.786, 0.8697], ["Sc", 0.4626, 0.9626, 0.8248], ["O", 0.3095, 0.8517, 0.9094], ["O", 0.2167, 0.4616, 0.7401], ["Sc", 0.8154, 0.4125, 0.7018], ["Sc", 0.777, 0.9079, 0.8132], ["O", 0.9199, 0.0776, 0.8386], ["Sc", 0.7791, 0.1353, 0.8579], ["Sc", 0.8111, 0.002, 0.9311], ["O", 0.137, 0.8145, 0.961], ["Sc", 0.7739, 0.5928, 0.7633], ["Sc", 0.3299, 0.5183, 0.9306], ["O", 0.6542, 0.3163, 0.6729], ["Sc", 0.823, 0.6866, 0.8744], ["Sc", 0.3514, 0.8113, 0.697], ["O", 0.0877, 0.6676, 0.7742], ["O", 0.1862, 0.1779, 0.8511], ["Sc", 0.0012, 0.8391, 0.9355], ["O", 0.5096, 0.9792, 0.6733], ["O", 0.7357, 0.9683, 0.7688], ["O", 0.8293, 0.6685, 0.9582], ["O", 0.2995, 0.3577, 0.8062], ["O", 0.6921, 0.8155, 0.6723], ["O", 0.1621, 0.3353, 0.9561], ["Sc", 0.315, 0.9942, 0.7674], ["O", 0.1883, 0.4233, 0.8589], ["O", 0.3341, 0.3432, 0.909], ["Sc", 0.2101, 0.29, 0.7629], ["O", 0.0358, 0.0385, 0.6748], ["O", 0.6518, 0.2054, 0.8455], ["O", 0.3403, 0.0149, 0.8514], ["O", 0.374, 0.8525, 0.7853], ["O", 0.9633, 0.4628, 0.6735], ["O", 0.5337, 0.5543, 0.6759], ["Sc", 0.1778, 0.6871, 0.935], ["Sc", 0.6454, 0.3485, 0.8739], ["O", 0.7282, 0.7693, 0.848], ["O", 0.0139, 0.2518, 0.7793], ["O", 0.9879, 0.4933, 0.9584], ["O", 0.5254, 0.2093, 0.9055], ["O", 0.135, 0.9956, 0.905], ["O", 0.6908, 0.6994, 0.7202], ["O", 0.7287, 0.7223, 0.7839], ["O", 0.7299, 0.2193, 0.7196], ["O", 0.6741, 0.5123, 0.9071], ["O", 0.0021, 0.0062, 0.9578], ["P", 0.0732, 0.7044, 0.7412], ["O", 0.3128, 0.6516, 0.9593], ["Sc", 0.5025, 0.0184, 0.916], ["Sc", 0.4957, 0.3289, 0.9352], ["Sc", 0.9915, 0.3318, 0.9317], ["O", 0.1483, 0.5133, 0.9104], ["O", 0.161, 0.1604, 0.7198], ["O", 0.4706, 0.2131, 0.7385], ["Sc", 0.1991, 0.8691, 0.8763], ["Sc", 0.5368, 0.144, 0.6999], ["O", 0.1723, 0.5187, 0.8013], ["Sc", 0.206, 0.9969, 0.7008], ["O", 0.3283, 0.1856, 0.9587], ["O", 0.4936, 0.5079, 0.9578], ["O", 0.6662, 0.3638, 0.9598]]}, "definitions": "The barrier for holes is the channel's valence edge less the insulator's, and that for electrons is the insulator's conduction edge less the channel's. By our own rule, the glass's valence edge passes over one filled level for every 20 anions, which in oxides usually puts it 0.2 to 0.7 eV under the highest, and with nitrogen can put it further. Its conduction edge passes over up to as many empty levels that are spread over fewer than ten atoms.", "run_times": ["r²SCAN and HSE06 on the channel's crystal (4 atoms): 11 s on 16 vCPUs (Intel Xeon).", "melt, quench and vibrations of the glass with PET-MAD, 6 runs (104 atoms): 1,807 to 1,919 s each on 4 vCPUs (AMD EPYC).", "r²SCAN relaxation of the glass in the DFT code, 6 runs (104 atoms): 83 to 301 s each on 16 vCPUs (AMD EPYC, Intel Xeon).", "levels of the glass in the DFT code, once with HSE06 and twice with dielectric-dependent PBE0, 6 runs (104 atoms): 237 to 452 s each on 16 vCPUs (AMD EPYC, Intel Xeon).", "melt and quench of the insulator on the channel with PET-MAD, 10 runs (286 atoms): 876 to 4,459 s each on 16 vCPUs (AMD EPYC, Intel Xeon).", "r²SCAN relaxation of the stack in the DFT code, 10 runs (376 atoms): 408 to 824 s each on 16 vCPUs (AMD EPYC, Intel Xeon)."]}